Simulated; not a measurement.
{"material": "amorphous Nb₀.₉Si₀.₁O₂.₄₅ on GaN", "family": "amorphous insulators on GaN and silicon carbide", "design": {"channel": "GaN", "host": "Nb", "guest": "Si", "share": 0.1, "nitrogen": 0}, "what": "one periodic stack of amorphous Nb₀.₉Si₀.₁O₂.₄₅ and GaN(0001), with two interfaces", "formula": "Ga120Nb28H18N120O85Si3", "method": "Quenched from the melt with the learned potential PET-MAD, and partly relaxed in r²SCAN with the channel's inner planes held. The barriers use this stack's line-up, HSE06 edges for the channel, and dielectric-dependent PBE0 edges for the vibrating glass. The channel is two mirrored halves, whose backs are capped with hydrogen and face each other across a gap.", "check_against_measurements": {"summary": "Barriers for holes were compared with 18 photoemission values from three groups, mostly of simple oxides on GaN. A change of insulator within one group's values was 0.63 eV off, against 1.03 eV for predicting no change, but among the metal oxides alone it was hardly better than predicting no change. Barriers for electrons failed the same check (1.6 eV off, no better than no change), and oxynitrides, the interface's own dipole and the other properties are unchecked.", "properties": {"barrier for holes": {"bar": "missed, with an error in a change of 0.63 eV, where 0.5 was allowed and predicting no change gives 1.03", "least_change_taken_as_resolved": "0.65 eV"}}, "failed": {"barrier for electrons": "an error in a change of 1.63 eV, against a bar of 0.50 and 1.60 for predicting no change"}}, "known_limit": "Against 12 measured cases on GaN and SiC, ten of this method's conduction edges were within about 0.8 eV, as often high as low. MgO's was about 3 eV too low, and that of an oxide of Al and Ti 1.5 eV too high. So a change in the barrier for electrons between insulators was no better than predicting none.", "caveats": ["By our own rule, a cell is partly crystallised if its cations' strongest Bragg peak is over half a perfect crystal's. Glassy ones have 0.15 to 0.4 of it, and some lie between.", "The hybrid's gaps of these glasses can miss those of real films by about 2 eV either way. Silica's is 9.9 eV against a measured 8.9 (Afanas'ev and Stesmans, 2000), and MgO's barriers on GaN are 2.3 eV for holes and 0.1 for electrons, against a measured 1.2 and 2.8 (Supardan and colleagues, 2019)."], "quench_ps": 13.8, "partly_crystallised": false, "strongest_bragg_peak_of_the_cations": 0.276, "barriers_ev": {"electrons": 1.715, "holes": 0.35}, "r2scan_gap_at_one_k_point_ev": 1.829, "largest_force_left_ev_angstrom": 0.044, "structure_from_learned_potential": {"lattice_angstrom": [[9.567, 5.524, 0.0], [-9.567, 5.524, 0.0], [0.0, 0.0, 52.53]], "sites_fractional": [["Ga", 0.0003, 0.5019, 0.5274], ["Ga", 0.1623, 0.8363, 0.5337], ["Ga", 0.0046, 0.0095, 0.5328], ["Ga", 0.1712, 0.3372, 0.5337], ["Ga", 0.3343, 0.6708, 0.5359], ["Ga", 0.3339, 0.1683, 0.5329], ["Ga", 0.5051, 0.5036, 0.5342], ["Ga", 0.6689, 0.8355, 0.5342], ["Ga", 0.4964, 0.0004, 0.5348], ["Ga", 0.6682, 0.3335, 0.5333], ["Ga", 0.8347, 0.6725, 0.5324], ["Ga", 0.8338, 0.165, 0.5355], ["N", 0.1677, 0.67, 0.5218], ["N", 0.3309, 0.9995, 0.5215], ["N", 0.1697, 0.1721, 0.5201], ["N", 0.3382, 0.5072, 0.5231], ["N", 0.5002, 0.8351, 0.5229], ["N", 0.5026, 0.3352, 0.5218], ["N", 0.6679, 0.6698, 0.5211], ["N", 0.8349, 0.002, 0.5213], ["N", 0.6664, 0.1656, 0.523], ["N", 0.8336, 0.5024, 0.5209], ["N", 0.0001, 0.8393, 0.5214], ["N", 0.0006, 0.3343, 0.5224], ["Ga", 0.169, 0.669, 0.4841], ["Ga", 0.3334, 0.0003, 0.4846], ["Ga", 0.167, 0.167, 0.4839], ["Ga", 0.3344, 0.5014, 0.4853], ["Ga", 0.5003, 0.8337, 0.4853], ["Ga", 0.4999, 0.3336, 0.4846], ["Ga", 0.6664, 0.6674, 0.4844], ["Ga", 0.8334, 0.9998, 0.4846], ["Ga", 0.6665, 0.1658, 0.4852], ["Ga", 0.8318, 0.5002, 0.4836], ["Ga", 0.0004, 0.8347, 0.4843], ["Ga", 0.9999, 0.331, 0.4843], ["N", 0.0, 0.5, 0.4725], ["N", 0.1667, 0.8333, 0.4725], ["N", 0.0, 0.0, 0.4725], ["N", 0.1667, 0.3333, 0.4725], ["N", 0.3333, 0.6667, 0.4725], ["N", 0.3333, 0.1667, 0.4725], ["N", 0.5, 0.5, 0.4725], ["N", 0.6667, 0.8333, 0.4725], ["N", 0.5, 0.0, 0.4725], ["N", 0.6667, 0.3333, 0.4725], ["N", 0.8333, 0.6667, 0.4725], ["N", 0.8333, 0.1667, 0.4725], ["Ga", 0.0, 0.5, 0.4352], ["Ga", 0.1667, 0.8333, 0.4352], ["Ga", 0.0, 0.0, 0.4352], ["Ga", 0.1667, 0.3333, 0.4352], ["Ga", 0.3333, 0.6667, 0.4352], ["Ga", 0.3333, 0.1667, 0.4352], ["Ga", 0.5, 0.5, 0.4352], ["Ga", 0.6667, 0.8333, 0.4352], ["Ga", 0.5, 0.0, 0.4352], ["Ga", 0.6667, 0.3333, 0.4352], ["Ga", 0.8333, 0.6667, 0.4352], ["Ga", 0.8333, 0.1667, 0.4352], ["N", 0.1667, 0.6667, 0.4231], ["N", 0.3333, 1.0, 0.4231], ["N", 0.1667, 0.1667, 0.4231], ["N", 0.3333, 0.5, 0.4231], ["N", 0.5, 0.8333, 0.4231], ["N", 0.5, 0.3333, 0.4231], ["N", 0.6667, 0.6667, 0.4231], ["N", 0.8333, 1.0, 0.4231], ["N", 0.6667, 0.1667, 0.4231], ["N", 0.8333, 0.5, 0.4231], ["N", 0.0, 0.8333, 0.4231], ["N", 1.0, 0.3333, 0.4231], ["Ga", 0.1667, 0.6667, 0.3858], ["Ga", 0.3333, 1.0, 0.3858], ["Ga", 0.1667, 0.1667, 0.3858], ["Ga", 0.3333, 0.5, 0.3858], ["Ga", 0.5, 0.8333, 0.3858], ["Ga", 0.5, 0.3333, 0.3858], ["Ga", 0.6667, 0.6667, 0.3858], ["Ga", 0.8333, 1.0, 0.3858], ["Ga", 0.6667, 0.1667, 0.3858], ["Ga", 0.8333, 0.5, 0.3858], ["Ga", 0.0, 0.8333, 0.3858], ["Ga", 1.0, 0.3333, 0.3858], ["N", 0.0, 0.5, 0.3736], ["N", 0.1667, 0.8333, 0.3736], ["N", 0.0, 0.0, 0.3736], ["N", 0.1667, 0.3333, 0.3736], ["N", 0.3333, 0.6667, 0.3736], ["N", 0.3333, 0.1667, 0.3736], ["N", 0.5, 0.5, 0.3736], ["N", 0.6667, 0.8333, 0.3736], ["N", 0.5, 0.0, 0.3736], ["N", 0.6667, 0.3333, 0.3736], ["N", 0.8333, 0.6667, 0.3736], ["N", 0.8333, 0.1667, 0.3736], ["Ga", 0.0, 0.5, 0.3364], ["Ga", 0.1667, 0.8333, 0.3364], ["Ga", 0.0, 0.0, 0.3364], ["Ga", 0.1667, 0.3333, 0.3364], ["Ga", 0.3333, 0.6667, 0.3364], ["Ga", 0.3333, 0.1667, 0.3364], ["Ga", 0.5, 0.5, 0.3364], ["Ga", 0.6667, 0.8333, 0.3364], ["Ga", 0.5, 0.0, 0.3364], ["Ga", 0.6667, 0.3333, 0.3364], ["Ga", 0.8333, 0.6667, 0.3364], ["Ga", 0.8333, 0.1667, 0.3364], ["N", 0.1667, 0.6667, 0.3242], ["N", 0.3333, 1.0, 0.3242], ["N", 0.1667, 0.1667, 0.3242], ["N", 0.3333, 0.5, 0.3242], ["N", 0.5, 0.8333, 0.3242], ["N", 0.5, 0.3333, 0.3242], ["N", 0.6667, 0.6667, 0.3242], ["N", 0.8333, 1.0, 0.3242], ["N", 0.6667, 0.1667, 0.3242], ["N", 0.8333, 0.5, 0.3242], ["N", 0.0, 0.8333, 0.3242], ["N", 1.0, 0.3333, 0.3242], ["H", 0.3333, 1.0, 0.3048], ["H", 0.1667, 0.1667, 0.3048], ["H", 0.3333, 0.5, 0.3048], ["H", 0.5, 0.8333, 0.3048], ["H", 0.6667, 0.6667, 0.3048], ["H", 0.6667, 0.1667, 0.3048], ["H", 0.8333, 0.5, 0.3048], ["H", 0.0, 0.8333, 0.3048], ["H", 1.0, 0.3333, 0.3048], ["Ga", 0.9972, 0.5025, 0.0011], ["Ga", 0.1616, 0.8361, 0.0006], ["Ga", 0.9937, 0.9955, 0.9995], ["Ga", 0.1645, 0.334, 0.0055], ["Ga", 0.3334, 0.673, 0.9992], ["Ga", 0.3382, 0.1724, 0.0001], ["Ga", 0.5064, 0.5118, 0.9979], ["Ga", 0.6651, 0.8377, 0.0024], ["Ga", 0.4978, 0.0021, 0.0011], ["Ga", 0.6642, 0.3373, 0.9993], ["Ga", 0.8323, 0.6673, 0.0017], ["Ga", 0.8254, 0.1646, 0.9964], ["N", 0.1656, 0.669, 0.012], ["N", 0.3298, 0.0028, 0.0126], ["N", 0.1646, 0.1657, 0.0109], ["N", 0.3329, 0.5037, 0.0106], ["N", 0.4952, 0.8349, 0.0135], ["N", 0.5005, 0.3435, 0.012], ["N", 0.6679, 0.6716, 0.0132], ["N", 0.8344, 0.007, 0.012], ["N", 0.6649, 0.1699, 0.0114], ["N", 0.8303, 0.4992, 0.0134], ["N", 0.9985, 0.8348, 0.0133], ["N", 0.9954, 0.3312, 0.0112], ["Ga", 0.167, 0.6674, 0.0492], ["Ga", 0.333, 0.0001, 0.0495], ["Ga", 0.1665, 0.1645, 0.0495], ["Ga", 0.3358, 0.5025, 0.0494], ["Ga", 0.4991, 0.8337, 0.05], ["Ga", 0.501, 0.3355, 0.049], ["Ga", 0.6669, 0.6669, 0.0498], ["Ga", 0.834, 0.0018, 0.0491], ["Ga", 0.667, 0.1675, 0.0488], ["Ga", 0.8323, 0.4996, 0.0498], ["Ga", 1.0, 0.8333, 0.0499], ["Ga", 0.997, 0.3323, 0.0495], ["N", 0.0, 0.5, 0.0616], ["N", 0.1667, 0.8333, 0.0616], ["N", 0.0, 0.0, 0.0616], ["N", 0.1667, 0.3333, 0.0616], ["N", 0.3333, 0.6667, 0.0616], ["N", 0.3333, 0.1667, 0.0616], ["N", 0.5, 0.5, 0.0616], ["N", 0.6667, 0.8333, 0.0616], ["N", 0.5, 0.0, 0.0616], ["N", 0.6667, 0.3333, 0.0616], ["N", 0.8333, 0.6667, 0.0616], ["N", 0.8333, 0.1667, 0.0616], ["Ga", 0.0, 0.5, 0.0989], ["Ga", 0.1667, 0.8333, 0.0989], ["Ga", 0.0, 0.0, 0.0989], ["Ga", 0.1667, 0.3333, 0.0989], ["Ga", 0.3333, 0.6667, 0.0989], ["Ga", 0.3333, 0.1667, 0.0989], ["Ga", 0.5, 0.5, 0.0989], ["Ga", 0.6667, 0.8333, 0.0989], ["Ga", 0.5, 0.0, 0.0989], ["Ga", 0.6667, 0.3333, 0.0989], ["Ga", 0.8333, 0.6667, 0.0989], ["Ga", 0.8333, 0.1667, 0.0989], ["N", 0.1667, 0.6667, 0.1111], ["N", 0.3333, 1.0, 0.1111], ["N", 0.1667, 0.1667, 0.1111], ["N", 0.3333, 0.5, 0.1111], ["N", 0.5, 0.8333, 0.1111], ["N", 0.5, 0.3333, 0.1111], ["N", 0.6667, 0.6667, 0.1111], ["N", 0.8333, 1.0, 0.1111], ["N", 0.6667, 0.1667, 0.1111], ["N", 0.8333, 0.5, 0.1111], ["N", 0.0, 0.8333, 0.1111], ["N", 1.0, 0.3333, 0.1111], ["Ga", 0.1667, 0.6667, 0.1483], ["Ga", 0.3333, 1.0, 0.1483], ["Ga", 0.1667, 0.1667, 0.1483], ["Ga", 0.3333, 0.5, 0.1483], ["Ga", 0.5, 0.8333, 0.1483], ["Ga", 0.5, 0.3333, 0.1483], ["Ga", 0.6667, 0.6667, 0.1483], ["Ga", 0.8333, 1.0, 0.1483], ["Ga", 0.6667, 0.1667, 0.1483], ["Ga", 0.8333, 0.5, 0.1483], ["Ga", 0.0, 0.8333, 0.1483], ["Ga", 1.0, 0.3333, 0.1483], ["N", 0.0, 0.5, 0.1605], ["N", 0.1667, 0.8333, 0.1605], ["N", 0.0, 0.0, 0.1605], ["N", 0.1667, 0.3333, 0.1605], ["N", 0.3333, 0.6667, 0.1605], ["N", 0.3333, 0.1667, 0.1605], ["N", 0.5, 0.5, 0.1605], ["N", 0.6667, 0.8333, 0.1605], ["N", 0.5, 0.0, 0.1605], ["N", 0.6667, 0.3333, 0.1605], ["N", 0.8333, 0.6667, 0.1605], ["N", 0.8333, 0.1667, 0.1605], ["Ga", 0.0, 0.5, 0.1978], ["Ga", 0.1667, 0.8333, 0.1978], ["Ga", 0.0, 0.0, 0.1978], ["Ga", 0.1667, 0.3333, 0.1978], ["Ga", 0.3333, 0.6667, 0.1978], ["Ga", 0.3333, 0.1667, 0.1978], ["Ga", 0.5, 0.5, 0.1978], ["Ga", 0.6667, 0.8333, 0.1978], ["Ga", 0.5, 0.0, 0.1978], ["Ga", 0.6667, 0.3333, 0.1978], ["Ga", 0.8333, 0.6667, 0.1978], ["Ga", 0.8333, 0.1667, 0.1978], ["N", 0.1667, 0.6667, 0.21], ["N", 0.3333, 1.0, 0.21], ["N", 0.1667, 0.1667, 0.21], ["N", 0.3333, 0.5, 0.21], ["N", 0.5, 0.8333, 0.21], ["N", 0.5, 0.3333, 0.21], ["N", 0.6667, 0.6667, 0.21], ["N", 0.8333, 1.0, 0.21], ["N", 0.6667, 0.1667, 0.21], ["N", 0.8333, 0.5, 0.21], ["N", 0.0, 0.8333, 0.21], ["N", 1.0, 0.3333, 0.21], ["H", 0.3333, 1.0, 0.2294], ["H", 0.1667, 0.1667, 0.2294], ["H", 0.3333, 0.5, 0.2294], ["H", 0.5, 0.8333, 0.2294], ["H", 0.6667, 0.6667, 0.2294], ["H", 0.6667, 0.1667, 0.2294], ["H", 0.8333, 0.5, 0.2294], ["H", 0.0, 0.8333, 0.2294], ["H", 1.0, 0.3333, 0.2294], ["Si", 0.1188, 0.9234, 0.7567], ["O", 0.1609, 0.8392, 0.9644], ["O", 0.4046, 0.3809, 0.9277], ["O", 0.3094, 0.6903, 0.5706], ["Nb", 0.3693, 0.2589, 0.6275], ["Nb", 0.5029, 0.5008, 0.7909], ["O", 0.6635, 0.3606, 0.9645], ["O", 0.8047, 0.1635, 0.9618], ["O", 0.3795, 0.6128, 0.6767], ["O", 0.6875, 0.8425, 0.5688], ["O", 0.5166, 0.9416, 0.8745], ["O", 0.386, 0.8621, 0.62], ["O", 0.1988, 0.7163, 0.663], ["O", 0.9434, 0.9945, 0.6837], ["Nb", 0.929, 0.0723, 0.8341], ["O", 0.436, 0.6371, 0.9182], ["O", 0.186, 0.3236, 0.5678], ["O", 0.3763, 0.1065, 0.6366], ["O", 0.8416, 0.1449, 0.5694], ["Nb", 0.7554, 0.1254, 0.9267], ["O", 0.3734, 0.1986, 0.9662], ["O", 0.7559, 0.1953, 0.8884], ["O", 0.2509, 0.4684, 0.717], ["O", 0.1575, 0.0586, 0.7738], ["O", 0.1464, 0.8238, 0.6154], ["O", 0.9762, 0.4945, 0.9668], ["O", 0.915, 0.8815, 0.6056], ["Nb", 0.2793, 0.8925, 0.6496], ["O", 0.8575, 0.3718, 0.9217], ["Nb", 0.6179, 0.8861, 0.7954], ["Nb", 0.1586, 0.0629, 0.8881], ["O", 0.2188, 0.2224, 0.696], ["O", 0.2233, 0.7326, 0.7154], ["O", 0.5842, 0.163, 0.9214], ["O", 0.0508, 0.9397, 0.9146], ["O", 0.9953, 0.7917, 0.7725], ["Nb", 0.3494, 0.752, 0.6898], ["O", 0.7667, 0.6904, 0.8295], ["O", 0.9507, 0.6611, 0.9258], ["O", 0.0728, 0.9385, 0.7282], ["O", 0.6998, 0.3611, 0.5683], ["O", 0.7555, 0.7606, 0.9279], ["O", 0.211, 0.2452, 0.8937], ["Nb", 0.2787, 0.4806, 0.7524], ["Nb", 0.3536, 0.8165, 0.7456], ["O", 0.6491, 0.9368, 0.9243], ["O", 0.5452, 0.3819, 0.6125], ["Nb", 0.969, 0.3157, 0.8851], ["O", 0.664, 0.4307, 0.92], ["O", 0.4478, 0.9819, 0.5691], ["O", 0.933, 0.1764, 0.9127], ["O", 0.6947, 0.5825, 0.7844], ["O", 0.431, 0.4837, 0.8739], ["O", 0.5108, 0.473, 0.8269], ["Nb", 0.82, 0.9899, 0.5891], ["O", 0.7658, 0.8582, 0.778], ["Si", 0.1825, 0.1836, 0.5775], ["Si", 0.6058, 0.8938, 0.8566], ["Nb", 0.8481, 0.773, 0.7945], ["O", 0.4784, 0.8367, 0.7188], ["O", 0.1056, 0.2038, 0.8158], ["O", 0.2623, 0.9155, 0.7543], ["O", 0.352, 0.3575, 0.6533], ["O", 0.5605, 0.519, 0.5679], ["O", 0.745, 0.0036, 0.6165], ["O", 0.5859, 0.7408, 0.8623], ["O", 0.7026, 0.5101, 0.8717], ["O", 0.2011, 0.1921, 0.6084], ["O", 0.1565, 0.4514, 0.8965], ["Nb", 0.3225, 0.8493, 0.9498], ["Nb", 0.4802, 0.2699, 0.937], ["O", 0.9724, 0.9518, 0.9656], ["O", 0.1469, 0.2843, 0.7567], ["Nb", 0.9763, 0.7652, 0.5971], ["Nb", 0.8447, 0.4947, 0.9449], ["O", 0.8417, 0.5944, 0.6115], ["O", 0.5323, 0.5796, 0.9648], ["Nb", 0.2101, 0.2376, 0.7872], ["O", 0.3385, 0.6999, 0.9637], ["O", 0.4278, 0.9296, 0.672], ["Nb", 0.7218, 0.3613, 0.8906], ["O", 0.3447, 0.8797, 0.9159], ["O", 0.263, 0.6426, 0.7609], ["O", 0.1369, 0.8165, 0.569], ["O", 0.4684, 0.9961, 0.9662], ["O", 0.3493, 0.1279, 0.9149], ["O", 0.4066, 0.2996, 0.7877], ["O", 0.3118, 0.1669, 0.5673], ["Nb", 0.1011, 0.0267, 0.695], ["O", 0.9021, 0.4398, 0.8744], ["O", 0.55, 0.2264, 0.8744], ["Nb", 0.6227, 0.5925, 0.8526], ["Nb", 0.5848, 0.7307, 0.9421], ["O", 0.6423, 0.8569, 0.969], ["Nb", 0.3122, 0.8383, 0.5881], ["Nb", 0.9351, 0.816, 0.9405], ["O", 0.461, 0.5261, 0.7533], ["Nb", 0.6817, 0.489, 0.5873], ["O", 0.5129, 0.9121, 0.7702], ["O", 0.7998, 0.0521, 0.8085], ["O", 0.5027, 0.4607, 0.7006], ["O", 0.2936, 0.4492, 0.7907], ["O", 0.2825, 0.0037, 0.8727], ["O", 0.1722, 0.9524, 0.6693], ["Nb", 0.3446, 0.4243, 0.6893], ["O", 0.8471, 0.664, 0.5672], ["O", 0.0322, 0.0464, 0.5683], ["O", 0.5509, 0.9005, 0.8279], ["O", 0.7734, 0.9934, 0.8574], ["Nb", 0.3299, 0.4537, 0.9018], ["O", 0.0366, 0.0256, 0.8622], ["O", 0.8444, 0.6596, 0.9671], ["Nb", 0.4471, 0.0482, 0.8905], ["O", 0.5283, 0.694, 0.7983], ["O", 0.9916, 0.2498, 0.855], ["O", 0.9478, 0.9283, 0.8162]]}, "structure_after_r2scan": {"lattice_angstrom": [[9.567, 5.524, 0.0], [-9.567, 5.524, 0.0], [0.0, 0.0, 52.53]], "sites_fractional": [["Ga", 0.9997, 0.5013, 0.528], ["Ga", 0.1618, 0.8352, 0.5342], ["Ga", 0.0037, 0.0085, 0.5327], ["Ga", 0.1708, 0.3367, 0.5338], ["Ga", 0.3334, 0.6688, 0.5358], ["Ga", 0.3332, 0.1673, 0.5333], ["Ga", 0.5051, 0.5024, 0.5348], ["Ga", 0.6685, 0.8339, 0.5345], ["Ga", 0.4947, 0.9979, 0.5354], ["Ga", 0.6677, 0.3321, 0.5335], ["Ga", 0.8343, 0.6702, 0.533], ["Ga", 0.8326, 0.1634, 0.5359], ["N", 0.1671, 0.6692, 0.5218], ["N", 0.3302, 0.9989, 0.5217], ["N", 0.1695, 0.1715, 0.5201], ["N", 0.3383, 0.5057, 0.523], ["N", 0.4998, 0.8338, 0.5229], ["N", 0.502, 0.3341, 0.522], ["N", 0.6679, 0.6683, 0.5214], ["N", 0.8339, 0.0009, 0.5213], ["N", 0.6651, 0.1635, 0.5231], ["N", 0.833, 0.5009, 0.5209], ["N", 0.9993, 0.838, 0.5216], ["N", 0.9996, 0.3332, 0.5225], ["Ga", 0.1688, 0.6689, 0.4843], ["Ga", 0.3333, 0.0002, 0.4849], ["Ga", 0.1672, 0.167, 0.484], ["Ga", 0.3347, 0.5013, 0.4854], ["Ga", 0.5003, 0.8337, 0.4855], ["Ga", 0.4998, 0.3336, 0.4849], ["Ga", 0.6665, 0.6672, 0.4847], ["Ga", 0.8331, 0.9997, 0.4848], ["Ga", 0.6662, 0.1653, 0.4854], ["Ga", 0.8318, 0.5001, 0.4837], ["Ga", 0.0002, 0.8345, 0.4846], ["Ga", 0.9996, 0.331, 0.4845], ["N", 0.0, 0.5, 0.4725], ["N", 0.1667, 0.8333, 0.4725], ["N", 0.0, 0.0, 0.4725], ["N", 0.1667, 0.3333, 0.4725], ["N", 0.3333, 0.6667, 0.4725], ["N", 0.3333, 0.1667, 0.4725], ["N", 0.5, 0.5, 0.4725], ["N", 0.6667, 0.8333, 0.4725], ["N", 0.5, 0.0, 0.4725], ["N", 0.6667, 0.3333, 0.4725], ["N", 0.8333, 0.6667, 0.4725], ["N", 0.8333, 0.1667, 0.4725], ["Ga", 0.0, 0.5, 0.4352], ["Ga", 0.1667, 0.8333, 0.4352], ["Ga", 0.0, 0.0, 0.4352], ["Ga", 0.1667, 0.3333, 0.4352], ["Ga", 0.3333, 0.6667, 0.4352], ["Ga", 0.3333, 0.1667, 0.4352], ["Ga", 0.5, 0.5, 0.4352], ["Ga", 0.6667, 0.8333, 0.4352], ["Ga", 0.5, 0.0, 0.4352], ["Ga", 0.6667, 0.3333, 0.4352], ["Ga", 0.8333, 0.6667, 0.4352], ["Ga", 0.8333, 0.1667, 0.4352], ["N", 0.1667, 0.6667, 0.4231], ["N", 0.3333, 1.0, 0.4231], ["N", 0.1667, 0.1667, 0.4231], ["N", 0.3333, 0.5, 0.4231], ["N", 0.5, 0.8333, 0.4231], ["N", 0.5, 0.3333, 0.4231], ["N", 0.6667, 0.6667, 0.4231], ["N", 0.8333, 1.0, 0.4231], ["N", 0.6667, 0.1667, 0.4231], ["N", 0.8333, 0.5, 0.4231], ["N", 0.0, 0.8333, 0.4231], ["N", 1.0, 0.3333, 0.4231], ["Ga", 0.1667, 0.6667, 0.3858], ["Ga", 0.3333, 1.0, 0.3858], ["Ga", 0.1667, 0.1667, 0.3858], ["Ga", 0.3333, 0.5, 0.3858], ["Ga", 0.5, 0.8333, 0.3858], ["Ga", 0.5, 0.3333, 0.3858], ["Ga", 0.6667, 0.6667, 0.3858], ["Ga", 0.8333, 1.0, 0.3858], ["Ga", 0.6667, 0.1667, 0.3858], ["Ga", 0.8333, 0.5, 0.3858], ["Ga", 0.0, 0.8333, 0.3858], ["Ga", 1.0, 0.3333, 0.3858], ["N", 0.0, 0.5, 0.3736], ["N", 0.1667, 0.8333, 0.3736], ["N", 0.0, 0.0, 0.3736], ["N", 0.1667, 0.3333, 0.3736], ["N", 0.3333, 0.6667, 0.3736], ["N", 0.3333, 0.1667, 0.3736], ["N", 0.5, 0.5, 0.3736], ["N", 0.6667, 0.8333, 0.3736], ["N", 0.5, 0.0, 0.3736], ["N", 0.6667, 0.3333, 0.3736], ["N", 0.8333, 0.6667, 0.3736], ["N", 0.8333, 0.1667, 0.3736], ["Ga", 0.0, 0.5, 0.3364], ["Ga", 0.1667, 0.8333, 0.3364], ["Ga", 0.0, 0.0, 0.3364], ["Ga", 0.1667, 0.3333, 0.3364], ["Ga", 0.3333, 0.6667, 0.3364], ["Ga", 0.3333, 0.1667, 0.3364], ["Ga", 0.5, 0.5, 0.3364], ["Ga", 0.6667, 0.8333, 0.3364], ["Ga", 0.5, 0.0, 0.3364], ["Ga", 0.6667, 0.3333, 0.3364], ["Ga", 0.8333, 0.6667, 0.3364], ["Ga", 0.8333, 0.1667, 0.3364], ["N", 0.1667, 0.6667, 0.3242], ["N", 0.3333, 1.0, 0.3242], ["N", 0.1667, 0.1667, 0.3242], ["N", 0.3333, 0.5, 0.3242], ["N", 0.5, 0.8333, 0.3242], ["N", 0.5, 0.3333, 0.3242], ["N", 0.6667, 0.6667, 0.3242], ["N", 0.8333, 1.0, 0.3242], ["N", 0.6667, 0.1667, 0.3242], ["N", 0.8333, 0.5, 0.3242], ["N", 0.0, 0.8333, 0.3242], ["N", 1.0, 0.3333, 0.3242], ["H", 0.3333, 1.0, 0.3048], ["H", 0.1667, 0.1667, 0.3048], ["H", 0.3333, 0.5, 0.3048], ["H", 0.5, 0.8333, 0.3048], ["H", 0.6667, 0.6667, 0.3048], ["H", 0.6667, 0.1667, 0.3048], ["H", 0.8333, 0.5, 0.3048], ["H", 0.0, 0.8333, 0.3048], ["H", 1.0, 0.3333, 0.3048], ["Ga", 0.9981, 0.4977, 0.0015], ["Ga", 0.1627, 0.8323, 0.0001], ["Ga", 0.994, 0.9905, 0.999], ["Ga", 0.1664, 0.3315, 0.0052], ["Ga", 0.3332, 0.6683, 0.9997], ["Ga", 0.3406, 0.1683, 0.9996], ["Ga", 0.5102, 0.5077, 0.9977], ["Ga", 0.6647, 0.8328, 0.0015], ["Ga", 0.4983, 0.9976, 0.0008], ["Ga", 0.6664, 0.3331, 0.9996], ["Ga", 0.8343, 0.6622, 0.0014], ["Ga", 0.829, 0.1616, 0.9969], ["N", 0.1657, 0.6659, 0.0123], ["N", 0.3308, 0.9986, 0.0125], ["N", 0.1665, 0.1625, 0.0104], ["N", 0.3361, 0.5006, 0.0107], ["N", 0.4964, 0.8315, 0.0134], ["N", 0.5021, 0.3393, 0.0119], ["N", 0.6706, 0.6687, 0.013], ["N", 0.8345, 0.0011, 0.0118], ["N", 0.6661, 0.165, 0.0114], ["N", 0.8315, 0.4948, 0.0137], ["N", 0.0, 0.831, 0.0133], ["N", 0.9973, 0.327, 0.0121], ["Ga", 0.1667, 0.6673, 0.0493], ["Ga", 0.3329, 0.9994, 0.0493], ["Ga", 0.1666, 0.1639, 0.0492], ["Ga", 0.3361, 0.5021, 0.0492], ["Ga", 0.4995, 0.8335, 0.0498], ["Ga", 0.5012, 0.3351, 0.0489], ["Ga", 0.6674, 0.6669, 0.0495], ["Ga", 0.8337, 0.0007, 0.0488], ["Ga", 0.6669, 0.1667, 0.0487], ["Ga", 0.8324, 0.4992, 0.0499], ["Ga", 0.0001, 0.8327, 0.0497], ["Ga", 0.9974, 0.3318, 0.0496], ["N", 0.0, 0.5, 0.0616], ["N", 0.1667, 0.8333, 0.0616], ["N", 0.0, 0.0, 0.0616], ["N", 0.1667, 0.3333, 0.0616], ["N", 0.3333, 0.6667, 0.0616], ["N", 0.3333, 0.1667, 0.0616], ["N", 0.5, 0.5, 0.0616], ["N", 0.6667, 0.8333, 0.0616], ["N", 0.5, 0.0, 0.0616], ["N", 0.6667, 0.3333, 0.0616], ["N", 0.8333, 0.6667, 0.0616], ["N", 0.8333, 0.1667, 0.0616], ["Ga", 0.0, 0.5, 0.0989], ["Ga", 0.1667, 0.8333, 0.0989], ["Ga", 0.0, 0.0, 0.0989], ["Ga", 0.1667, 0.3333, 0.0989], ["Ga", 0.3333, 0.6667, 0.0989], ["Ga", 0.3333, 0.1667, 0.0989], ["Ga", 0.5, 0.5, 0.0989], ["Ga", 0.6667, 0.8333, 0.0989], ["Ga", 0.5, 0.0, 0.0989], ["Ga", 0.6667, 0.3333, 0.0989], ["Ga", 0.8333, 0.6667, 0.0989], ["Ga", 0.8333, 0.1667, 0.0989], ["N", 0.1667, 0.6667, 0.1111], ["N", 0.3333, 1.0, 0.1111], ["N", 0.1667, 0.1667, 0.1111], ["N", 0.3333, 0.5, 0.1111], ["N", 0.5, 0.8333, 0.1111], ["N", 0.5, 0.3333, 0.1111], ["N", 0.6667, 0.6667, 0.1111], ["N", 0.8333, 1.0, 0.1111], ["N", 0.6667, 0.1667, 0.1111], ["N", 0.8333, 0.5, 0.1111], ["N", 0.0, 0.8333, 0.1111], ["N", 1.0, 0.3333, 0.1111], ["Ga", 0.1667, 0.6667, 0.1483], ["Ga", 0.3333, 1.0, 0.1483], ["Ga", 0.1667, 0.1667, 0.1483], ["Ga", 0.3333, 0.5, 0.1483], ["Ga", 0.5, 0.8333, 0.1483], ["Ga", 0.5, 0.3333, 0.1483], ["Ga", 0.6667, 0.6667, 0.1483], ["Ga", 0.8333, 1.0, 0.1483], ["Ga", 0.6667, 0.1667, 0.1483], ["Ga", 0.8333, 0.5, 0.1483], ["Ga", 0.0, 0.8333, 0.1483], ["Ga", 1.0, 0.3333, 0.1483], ["N", 0.0, 0.5, 0.1605], ["N", 0.1667, 0.8333, 0.1605], ["N", 0.0, 0.0, 0.1605], ["N", 0.1667, 0.3333, 0.1605], ["N", 0.3333, 0.6667, 0.1605], ["N", 0.3333, 0.1667, 0.1605], ["N", 0.5, 0.5, 0.1605], ["N", 0.6667, 0.8333, 0.1605], ["N", 0.5, 0.0, 0.1605], ["N", 0.6667, 0.3333, 0.1605], ["N", 0.8333, 0.6667, 0.1605], ["N", 0.8333, 0.1667, 0.1605], ["Ga", 0.0, 0.5, 0.1978], ["Ga", 0.1667, 0.8333, 0.1978], ["Ga", 0.0, 0.0, 0.1978], ["Ga", 0.1667, 0.3333, 0.1978], ["Ga", 0.3333, 0.6667, 0.1978], ["Ga", 0.3333, 0.1667, 0.1978], ["Ga", 0.5, 0.5, 0.1978], ["Ga", 0.6667, 0.8333, 0.1978], ["Ga", 0.5, 0.0, 0.1978], ["Ga", 0.6667, 0.3333, 0.1978], ["Ga", 0.8333, 0.6667, 0.1978], ["Ga", 0.8333, 0.1667, 0.1978], ["N", 0.1667, 0.6667, 0.21], ["N", 0.3333, 1.0, 0.21], ["N", 0.1667, 0.1667, 0.21], ["N", 0.3333, 0.5, 0.21], ["N", 0.5, 0.8333, 0.21], ["N", 0.5, 0.3333, 0.21], ["N", 0.6667, 0.6667, 0.21], ["N", 0.8333, 1.0, 0.21], ["N", 0.6667, 0.1667, 0.21], ["N", 0.8333, 0.5, 0.21], ["N", 0.0, 0.8333, 0.21], ["N", 1.0, 0.3333, 0.21], ["H", 0.3333, 1.0, 0.2294], ["H", 0.1667, 0.1667, 0.2294], ["H", 0.3333, 0.5, 0.2294], ["H", 0.5, 0.8333, 0.2294], ["H", 0.6667, 0.6667, 0.2294], ["H", 0.6667, 0.1667, 0.2294], ["H", 0.8333, 0.5, 0.2294], ["H", 0.0, 0.8333, 0.2294], ["H", 1.0, 0.3333, 0.2294], ["Si", 0.1526, 0.8895, 0.758], ["O", 0.16, 0.8302, 0.9639], ["O", 0.4236, 0.3561, 0.9281], ["O", 0.3047, 0.6788, 0.5703], ["Nb", 0.3598, 0.2299, 0.626], ["Nb", 0.5421, 0.4639, 0.791], ["O", 0.6737, 0.3437, 0.9648], ["O", 0.8143, 0.1416, 0.9625], ["O", 0.3833, 0.5737, 0.6775], ["O", 0.6852, 0.8387, 0.569], ["O", 0.5448, 0.9132, 0.8736], ["O", 0.3868, 0.8434, 0.6195], ["O", 0.2071, 0.6836, 0.6623], ["O", 0.9454, 0.9594, 0.6899], ["Nb", 0.96, 0.0372, 0.8345], ["O", 0.4561, 0.6123, 0.9182], ["O", 0.1849, 0.3253, 0.5678], ["O", 0.3554, 0.069, 0.6333], ["O", 0.8358, 0.1406, 0.5698], ["Nb", 0.7816, 0.1058, 0.9269], ["O", 0.387, 0.1805, 0.9663], ["O", 0.7838, 0.167, 0.8886], ["O", 0.2752, 0.4313, 0.7198], ["O", 0.1934, 0.0221, 0.7761], ["O", 0.1393, 0.791, 0.6154], ["O", 0.9788, 0.4691, 0.9677], ["O", 0.9224, 0.8773, 0.6044], ["Nb", 0.2811, 0.8649, 0.6505], ["O", 0.8759, 0.3495, 0.9225], ["Nb", 0.6542, 0.8505, 0.7948], ["Nb", 0.1877, 0.0364, 0.8888], ["O", 0.2286, 0.1856, 0.6971], ["O", 0.2404, 0.685, 0.7164], ["O", 0.6097, 0.1386, 0.921], ["O", 0.0801, 0.9207, 0.9162], ["O", 0.0325, 0.7549, 0.7737], ["Nb", 0.3526, 0.7152, 0.689], ["O", 0.7957, 0.6599, 0.8301], ["O", 0.9689, 0.6415, 0.9268], ["O", 0.1013, 0.9083, 0.7303], ["O", 0.6981, 0.355, 0.5682], ["O", 0.7795, 0.7418, 0.9282], ["O", 0.2365, 0.219, 0.8933], ["Nb", 0.312, 0.4463, 0.7548], ["Nb", 0.3922, 0.7884, 0.7453], ["O", 0.6795, 0.9172, 0.9235], ["O", 0.537, 0.3566, 0.6114], ["Nb", 0.9964, 0.2873, 0.8848], ["O", 0.6807, 0.4031, 0.9194], ["O", 0.4424, 0.9726, 0.5693], ["O", 0.9639, 0.1614, 0.9143], ["O", 0.734, 0.5452, 0.7857], ["O", 0.4599, 0.4556, 0.8743], ["O", 0.5405, 0.4379, 0.8273], ["Nb", 0.8231, 0.9862, 0.5888], ["O", 0.8051, 0.8227, 0.7782], ["Si", 0.179, 0.1843, 0.5777], ["Si", 0.6337, 0.8622, 0.856], ["Nb", 0.8849, 0.7384, 0.7955], ["O", 0.4986, 0.8143, 0.716], ["O", 0.1413, 0.169, 0.8177], ["O", 0.2956, 0.8817, 0.754], ["O", 0.3519, 0.3198, 0.6536], ["O", 0.5571, 0.5151, 0.5686], ["O", 0.7558, 0.0002, 0.617], ["O", 0.6121, 0.7094, 0.8625], ["O", 0.7286, 0.4784, 0.8719], ["O", 0.1903, 0.1855, 0.6084], ["O", 0.1827, 0.4279, 0.8957], ["Nb", 0.3225, 0.832, 0.9492], ["Nb", 0.499, 0.2458, 0.9372], ["O", 0.9754, 0.9378, 0.9656], ["O", 0.179, 0.247, 0.7588], ["Nb", 0.9727, 0.7509, 0.5975], ["Nb", 0.8552, 0.4737, 0.9443], ["O", 0.8273, 0.5845, 0.6121], ["O", 0.5503, 0.5611, 0.9641], ["Nb", 0.2455, 0.2024, 0.7887], ["O", 0.3222, 0.6802, 0.9646], ["O", 0.4265, 0.9042, 0.6726], ["Nb", 0.7456, 0.3305, 0.8905], ["O", 0.3675, 0.8519, 0.9158], ["O", 0.3081, 0.6162, 0.7615], ["O", 0.1351, 0.8123, 0.5691], ["O", 0.4674, 0.9766, 0.966], ["O", 0.3734, 0.0995, 0.9154], ["O", 0.4434, 0.2643, 0.7878], ["O", 0.3088, 0.1672, 0.5676], ["Nb", 0.1084, 0.9915, 0.6976], ["O", 0.9276, 0.4104, 0.8749], ["O", 0.5759, 0.1949, 0.874], ["Nb", 0.6499, 0.5617, 0.8526], ["Nb", 0.6061, 0.712, 0.9408], ["O", 0.6301, 0.8289, 0.9682], ["Nb", 0.3078, 0.8254, 0.5884], ["Nb", 0.9591, 0.8019, 0.942], ["O", 0.4935, 0.4879, 0.7538], ["Nb", 0.674, 0.4773, 0.588], ["O", 0.5513, 0.8775, 0.769], ["O", 0.8327, 0.0148, 0.8083], ["O", 0.5146, 0.4207, 0.7003], ["O", 0.3303, 0.4133, 0.7924], ["O", 0.31, 0.976, 0.8733], ["O", 0.1682, 0.915, 0.6701], ["Nb", 0.3549, 0.3873, 0.6904], ["O", 0.8468, 0.6535, 0.5673], ["O", 0.0294, 0.0494, 0.5677], ["O", 0.5815, 0.8634, 0.8268], ["O", 0.8016, 0.961, 0.8573], ["Nb", 0.3533, 0.4269, 0.9012], ["O", 0.0611, 0.9921, 0.8637], ["O", 0.859, 0.6436, 0.9677], ["Nb", 0.4752, 0.0179, 0.8905], ["O", 0.5661, 0.6591, 0.7975], ["O", 0.0172, 0.2169, 0.8551], ["O", 0.9834, 0.8944, 0.8171]]}, "definitions": "The barrier for holes is the channel's valence edge less the insulator's, and that for electrons is the insulator's conduction edge less the channel's. By our own rule, the glass's valence edge passes over one filled level for every 20 anions, which in oxides usually puts it 0.2 to 0.7 eV under the highest, and with nitrogen can put it further. Its conduction edge passes over up to as many empty levels that are spread over fewer than ten atoms.", "run_times": ["r²SCAN and HSE06 on the channel's crystal (4 atoms): 11 s on 16 vCPUs (Intel Xeon).", "melt, quench and vibrations of the glass with PET-MAD, 6 runs (100 atoms): 766 to 1,734 s each on 4 vCPUs (AMD EPYC, Intel Xeon).", "r²SCAN relaxation of the glass in the DFT code, 6 runs (100 atoms): 225 to 1,044 s each on 16 vCPUs (AMD EPYC, Intel Xeon).", "levels of the glass in the DFT code, once with HSE06 and twice with dielectric-dependent PBE0, 6 runs (100 atoms): 267 to 774 s each on 16 vCPUs (AMD EPYC, Intel Xeon).", "melt and quench of the insulator on the channel with PET-MAD, 10 runs (284 atoms): 726 to 4,429 s each on 16 vCPUs (AMD EPYC, Intel Xeon).", "r²SCAN relaxation of the stack in the DFT code, 10 runs (374 atoms): 495 to 721 s each on 16 vCPUs (AMD EPYC)."]}